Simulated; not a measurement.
{"formula": "Sn5SbTe4", "space_group": "I4/mmm", "property": "plasma frequency and Fermi velocity", "method": {"name": "r²SCAN+rVV10", "program": "The DFT code and BoltzTraP2 26.3.1", "known_error": "In our tests on 28 metals, its plasma frequencies missed the measured ones by 13% in the median and were mostly too high, most of all in the magnets Fe and FeSn, at 1.7 and 2.6 times the measured."}, "notes": ["BoltzTraP2 interpolated the bands from 456 irreducible k-points. The sums over the Fermi surface are at 300 K, without spin–orbit coupling. The plasma frequency is Drude's, unscreened. All electrons are taken to have one mean free path λ, which isn't calculated. Correlations that make electrons heavier are left out."], "structure": {"cell": {"a": 4.423, "c": 31.597}, "sites": [["Sn", "2a", 0, 0, 0], ["Sn", "4e", 0, 0, 0.2011], ["Sn", "4e", 0, 0, 0.4031], ["Sb", "2b", 0, 0, 0.5], ["Te", "4e", 0, 0, 0.0995], ["Te", "4e", 0, 0, 0.3003]], "relaxed_in": "r²SCAN+rVV10", "starting_structure": "a calculated one from the Alexandria database"}, "values": {"plasma_frequency_eV": 3.05, "rms_fermi_velocity_1e5_m_per_s": 6.49, "resistivity_times_mean_free_path_1e-16_ohm_m2": 36.7, "lowest_plasma_frequency_eV": 2.46, "highest_plasma_frequency_eV": 3.31, "resistivity_times_mean_free_path_along_best_axis_1e-16_ohm_m2": 30.9, "resistivity_times_mean_free_path_along_worst_axis_1e-16_ohm_m2": 58.3}, "ground_state": {"method": "r²SCAN+rVV10", "program": "dft", "energy_above_hull_meV_per_atom": 17, "magnetic_order": "none"}, "notes_on_the_results": {"notes": ["The plasma frequency is 3.31 eV in the ab plane and 2.46 along c, with a root mean square of 3.05. On their own k-mesh, these sums have 0.26 states per eV and atom at the Fermi level.", "The resistivity times λ is 30.9 × 10⁻¹⁶ Ω m² in the ab plane and 58.3 along c, with a harmonic mean of 36.7."]}, "run_times": {"this_property": ["r²SCAN+rVV10 single point with band energies, 7 runs (10 atoms, 243 k-points): from 10 s (bands at 35 k-points) to 25 s (bands at 320 k-points) on 16 vCPUs (AMD EPYC), summing to 2.1 min.", "BoltzTraP2, band interpolation and Boltzmann transport, 4 runs (10 atoms, 4 bands): from 4 s (35 irreducible k-points) to 7 s (456 irreducible k-points) on 4 vCPUs (Intel Xeon), summing to 22 s.", "Together these used 35 vCPU-minutes."]}}